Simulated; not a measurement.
{"formula": "Bi2ZnO4", "space_group": "C2/m", "property": "infrared spectrum", "method": {"name": "r²SCAN, from the harmonic vibrations at Γ and the Born charges", "program": "dft", "known_error": "In our tests of r²SCAN on 200 measured infrared and Raman lines of 41 crystals, half of the frequencies were within 1.6% and nine in ten within 7%, soft ones worst, but no intensity was compared with a measurement."}, "notes": ["By symmetry, the optical modes are 6Ag + 3Bg, seen in Raman spectra alone; and 3Au + 6Bu, seen in infrared spectra alone.", "Only a few kinds of bond are examined in naming a mode's motion, so it may also stretch others.", "The lines are at their harmonic, transverse frequencies. Stability away from Γ wasn't calculated. Intensities are areas, averaged over directions and for a mole of the formula as it's written. A relative one has the largest as 100, and is null where symmetry forbids the line. Brackets give the direction of the field that is absorbed. Only the main shares of the kinetic energy are given.", "The values leave out spin–orbit coupling.", "The remaining notes are on the crystal's structure and ground state.", "The gap of an oxide of Zn, Cd, In or tetravalent Sn in r²SCAN is often half the real one."], "caution": "Some of these results are doubtful; see the notes after them.", "values": {"infrared_active_lines": 9, "strongest_line_cm-1": 133, "its_intensity_km_per_mol": 1615, "total_intensity_km_per_mol": 5745, "highest_polar_longitudinal_frequency_cm-1": 588, "lines": [{"frequency_cm-1": 26, "symmetry": "Au (∥ b)", "relative_intensity": 38, "raman_active": false, "kinetic_energy": "Zn 78%, O 19%", "motion": "stretches Zn–O"}, {"frequency_cm-1": 56, "symmetry": "Bg", "relative_intensity": null, "raman_active": true, "kinetic_energy": "Bi 98%"}, {"frequency_cm-1": 103, "symmetry": "Bu (⊥ b)", "relative_intensity": 67, "raman_active": false, "kinetic_energy": "O 59%, Zn 24%, Bi 17%"}, {"frequency_cm-1": 105, "symmetry": "Ag", "relative_intensity": null, "raman_active": true, "kinetic_energy": "Bi 95%"}, {"frequency_cm-1": 129, "symmetry": "Bu (⊥ b)", "relative_intensity": 19, "raman_active": false, "kinetic_energy": "Zn 79%", "motion": "stretches Zn–O"}, {"frequency_cm-1": 130, "symmetry": "Ag", "relative_intensity": null, "raman_active": true, "kinetic_energy": "Bi 91%"}, {"frequency_cm-1": 133, "symmetry": "Au (∥ b)", "relative_intensity": 100, "raman_active": false, "kinetic_energy": "O 71%, Bi 19%"}, {"frequency_cm-1": 269, "symmetry": "Bu (⊥ b)", "relative_intensity": 9, "raman_active": false, "kinetic_energy": "Zn 50%, O 32%, Bi 18%"}, {"frequency_cm-1": 273, "symmetry": "Ag", "relative_intensity": null, "raman_active": true, "kinetic_energy": "O 93%", "motion": "stretches Zn–O"}, {"frequency_cm-1": 283, "symmetry": "Bg", "relative_intensity": null, "raman_active": true, "kinetic_energy": "O 99%", "motion": "stretches Zn–O"}, {"frequency_cm-1": 373, "symmetry": "Bu (⊥ b)", "relative_intensity": 52, "raman_active": false, "kinetic_energy": "O 84%"}, {"frequency_cm-1": 387, "symmetry": "Bg", "relative_intensity": null, "raman_active": true, "kinetic_energy": "O 99%"}, {"frequency_cm-1": 400, "symmetry": "Au (∥ b)", "relative_intensity": 24, "raman_active": false, "kinetic_energy": "O 99%"}, {"frequency_cm-1": 400, "symmetry": "Ag", "relative_intensity": null, "raman_active": true, "kinetic_energy": "O 95%"}, {"frequency_cm-1": 465, "symmetry": "Bu (⊥ b)", "relative_intensity": 23, "raman_active": false, "kinetic_energy": "O 91%", "motion": "stretches Zn–O"}, {"frequency_cm-1": 475, "symmetry": "Ag", "relative_intensity": null, "raman_active": true, "kinetic_energy": "O 99%"}, {"frequency_cm-1": 499, "symmetry": "Ag", "relative_intensity": null, "raman_active": true, "kinetic_energy": "O 98%", "motion": "stretches Zn–O"}, {"frequency_cm-1": 524, "symmetry": "Bu (⊥ b)", "relative_intensity": 23, "raman_active": false, "kinetic_energy": "O 96%"}]}, "structure": {"cell": {"a": 10.321, "b": 3.416, "c": 6.657, "beta": 116.09}, "sites": [["Bi", "4i", 0.2024, 0, 0.7278], ["Zn", "2a", 0, 0, 0], ["O", "4i", 0.1691, 0, 0.2997], ["O", "4i", 0.376, 0, 0.0575]], "relaxed_in": "r²SCAN", "starting_structure": "a calculated one from the Materials Project"}, "ground_state": {"method": "r²SCAN", "program": "dft", "energy_above_hull_meV_per_atom": 61, "magnetic_order": "none"}, "notes_on_the_results": {"notes": ["The Born charges, as means over directions and each element's atoms, are 3.90 for Bi, 2.42 for Zn and −2.56 for O. A line's dipole needn't follow from the mean Born charges, since their principal values run from 2.24 to 4.86 for Bi, from 1.51 to 3.22 for Zn and from −3.28 to −1.68 for O.", "The polar mode at 26 cm⁻¹ is so soft that a small error in the forces would move it far.", "The remaining notes are on the crystal's structure and ground state.", "The crystal's relaxation began in space group P-1 with 14 atoms in the primitive cell, and ended within 0.03 Å of the higher symmetry of space group C2/m.", "Another structure of this formula, one built by analogy with a form of ZnSb₂O₄, in space group P4_2/mbc, lies 12 meV per atom below the crystal."]}, "run_times": {"this_property": ["r²SCAN DFPT Γ-point phonons, permittivity and Born charges with their ground state (7 atoms, 144 k-points, further k-points of its own for the field's response): 36 s on 16 vCPUs (Intel Xeon).", "r²SCAN DFPT Γ-point phonons with their ground state (7 atoms, 648 k-points): 28 s on 16 vCPUs (AMD EPYC).", "Together these used 17 vCPU-minutes."]}}